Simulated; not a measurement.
{"material": "amorphous SiO₂/largely crystalline HfO₂ with an oxide layer of 75% Ti and 25% V", "family": "dipole layers between amorphous silica and largely crystalline hafnia", "design": {"dopant": "V", "codopant": "Ti", "share": 75}, "added_cations_1e14_per_cm2": {"Ti": 5.44, "V": 1.81}, "method": "Learned potentials made this structure. NEP89 quenched the two films, and PET-MAD relaxed them, and then, with every mass set to 25 u, melted the middle of the stack at 5000 K, held it at 3200 K for 4.5 ps, cooled it to 1400 K in 9 ps and then to 100 K, and relaxed it. r²SCAN at 500 eV (PAW, Γ point, dipole correction) then relaxed it for up to 12 steps, towards 0.12 eV/Å. Atoms tagged 0 stayed where the potentials put them, and those tagged 2 moved as one body. The undoped stacks' and crystalline oxides' values were calculated beforehand in the DFT code, with the same PAW files. A threshold shift is the vacuum step of a blank, which is the same stack with a layer of HfO₂, less this stack's.", "check_against_measurements": "This method missed its check: for six elements, differences between mean shifts were 0.32 V off, where 0.25 was allowed and predicting no change gives 0.44. That supports a large change's direction, and not its size. The other quantities are unchecked. Measured with Ti alone, in other stacks: about +0.25 V for 1 nm of its oxide (Maeng et al., Applied Physics Letters 96, 082905, 2010). No measured shift was compared for V.", "limits": "There is no silicon channel, gate metal or fixed charge, and the layer was put at the interface by hand. The potentials have no explicit long-range electrostatics. PET-MAD's energies favour large dipoles more than r²SCAN's do, so it probably exaggerates differences between layers. The slab's free faces can set its gap. The melt's height is fixed by an assumed volume for each oxide, which the added thickness mostly repeats.", "note": "This is one small glass. Its step scatters from glass to glass by 0.6 to 1.2 V, depending on the layer, so only the mean of many is a prediction. A state's shares are as the DFT code divides it among the atoms, and another division would give other shares.", "zero_of_the_shifts": "The blank only adds HfO₂ to HfO₂, which should shift nothing, yet its vacuum step lies 0.26 ± 0.05 V from that of the stack with no layer, for an unknown cause. So the zero of these shifts is unsure by about that much, and those from the blank were mostly more negative than the measured ones. This layer's mean shift is negative from the blank and positive from the stack with no layer, so the calculation doesn't show which way it moves a threshold.", "threshold_shift_of_all_cells_V": {"mean": -0.18, "standard_error": 0.066, "cells": 126, "mean_from_the_stack_with_no_layer": 0.095}, "r2SCAN": {"vacuum_step_hafnia_less_silica_eV": -0.355, "slab_gap_eV": 0.896, "highest_filled_state_shares": {"O": 0.96, "Si": 0.0, "Hf": 0.04, "Ti": 0.0, "V": 0.0}, "lowest_empty_state_shares": {"O": 0.24, "Si": 0.01, "Hf": 0.01, "Ti": 0.01, "V": 0.72}, "threshold_shift_V": -1.648, "largest_force_left_eV_per_angstrom": 0.099, "dopants": {"Ti": {"effective_coordination_number": 4.32, "oxygen_bond_angstrom": 1.869, "share_of_its_oxygens_on_Si": 0.19, "share_of_its_oxygens_on_Hf": 0.85}, "V": {"effective_coordination_number": 4.36, "oxygen_bond_angstrom": 1.749, "share_of_its_oxygens_on_Si": 0.67, "share_of_its_oxygens_on_Hf": 0.11}}, "Si_O_Si_bridges": 40, "oxygens_on_one_Si": 16, "O_O_bonds": 0}, "structure_from_the_learned_potentials": {"cell_angstrom": [10.5, 10.5, 30.0], "elements": "O O Si O Si Si Si O O O O Si O O O O O O O Si O Si O Si O Si Si O O Si O Si O O O O O Si O O Si O Si Si O O Si O O O O Si Si O O O Si O Si O O O O O O O O Si O Si Si O Hf O O Hf O Hf O O Hf O Hf O O O O O Hf Hf O O Hf O O O O Hf O O Hf O O O O O O O Hf Hf O O O O Hf O Hf O Hf Hf O O Hf Hf Hf O O Hf O O Hf O Hf O O O O Hf O Hf O O O O Ti O O V O O O O V O O O Ti Ti O O O O O O O Ti Ti O Ti", "tags": "0111000110110110100101010110110110111100010001011111101100011000100111012211111112222121122112112121121111221221212222211222112122222111221121211111111111111111111111111", "positions_angstrom": [[1.367, 3.552, 9.312], [0.798, 4.578, 11.8], [6.729, 5.078, 9.857], [4.62, 4.388, 12.6], [2.68, 0.043, 7.517], [1.785, 3.06, 7.816], [7.221, 2.867, 6.201], [6.879, 5.105, 19.624], [9.106, 10.305, 11.107], [1.906, 1.447, 7.749], [5.458, 3.326, 18.625], [6.772, 7.602, 18.097], [5.672, 4.278, 8.904], [8.19, 2.883, 18.568], [4.249, 9.229, 16.316], [3.459, 10.0, 8.863], [4.134, 2.222, 13.95], [0.466, 3.497, 6.89], [2.461, 7.602, 8.842], [4.026, 2.617, 15.539], [6.526, 1.433, 5.799], [1.233, 9.836, 13.543], [8.234, 2.994, 7.553], [7.619, 0.056, 10.592], [9.153, 5.465, 6.823], [4.324, 5.563, 11.529], [6.512, 9.386, 13.173], [6.089, 9.77, 7.033], [6.584, 10.097, 11.741], [3.724, 8.265, 12.546], [8.081, 5.749, 9.141], [10.452, 9.452, 11.087], [2.701, 2.778, 11.664], [5.876, 3.805, 6.414], [2.483, 2.449, 15.962], [10.129, 7.979, 11.759], [5.68, 6.031, 10.729], [1.956, 3.973, 10.795], [10.291, 7.312, 8.136], [7.688, 7.738, 7.611], [4.943, 3.433, 7.724], [0.978, 10.296, 12.011], [8.811, 6.591, 7.944], [9.366, 3.856, 6.67], [3.839, 0.305, 6.369], [3.73, 8.698, 10.989], [5.399, 0.698, 6.766], [3.153, 5.051, 10.507], [1.34, 1.739, 20.754], [10.36, 9.038, 13.989], [9.886, 3.37, 13.706], [0.046, 4.8, 13.238], [6.855, 2.546, 11.4], [5.242, 8.067, 8.823], [7.271, 4.046, 10.994], [4.879, 1.535, 16.437], [3.756, 8.474, 9.395], [8.5, 3.417, 5.281], [6.584, 8.789, 8.201], [5.279, 2.191, 11.537], [1.383, 0.544, 14.573], [1.533, 9.385, 7.22], [3.312, 3.668, 7.514], [7.314, 9.8, 9.25], [5.102, 8.649, 13.271], [0.505, 9.265, 9.613], [5.182, 1.82, 7.956], [1.391, 1.27, 16.034], [7.444, 1.607, 10.247], [4.13, 2.851, 12.463], [1.046, 8.33, 8.399], [2.537, 8.891, 13.447], [8.446, 9.644, 23.185], [4.948, 0.579, 24.712], [8.563, 4.008, 21.055], [5.999, 10.201, 16.313], [1.674, 7.112, 20.384], [8.72, 5.002, 18.736], [9.284, 5.92, 13.13], [4.903, 9.546, 21.115], [10.221, 8.142, 20.567], [10.194, 5.512, 22.903], [1.442, 4.392, 23.189], [3.196, 0.256, 22.9], [3.194, 5.503, 22.894], [6.906, 8.493, 16.746], [10.196, 0.261, 22.892], [6.228, 6.441, 15.124], [3.356, 8.255, 20.63], [6.696, 6.979, 24.285], [1.444, 0.578, 24.713], [0.057, 8.945, 18.729], [2.994, 3.043, 20.599], [1.441, 3.02, 24.663], [0.535, 5.793, 17.422], [10.156, 1.11, 18.937], [4.941, 3.021, 24.667], [4.552, 6.053, 16.097], [3.194, 2.977, 22.707], [3.022, 9.309, 18.899], [6.798, 3.072, 20.452], [8.443, 5.831, 24.719], [8.203, 4.984, 16.715], [1.539, 4.314, 21.094], [1.745, 0.131, 17.148], [3.159, 4.565, 19.125], [10.194, 8.234, 22.706], [6.695, 8.232, 22.702], [6.728, 10.192, 20.349], [10.196, 6.982, 24.291], [4.945, 5.83, 24.708], [5.602, 6.454, 17.875], [10.196, 2.985, 22.705], [8.355, 7.121, 18.116], [3.196, 6.976, 24.282], [3.195, 8.229, 22.698], [10.197, 1.728, 24.287], [6.697, 0.26, 22.895], [6.696, 1.726, 24.29], [9.877, 2.485, 20.554], [8.549, 9.316, 21.0], [8.446, 0.578, 24.713], [1.445, 9.643, 23.184], [3.196, 1.726, 24.291], [1.283, 5.463, 19.32], [4.9, 4.047, 21.041], [8.445, 8.273, 24.658], [1.477, 0.275, 19.316], [4.944, 8.271, 24.656], [8.447, 3.02, 24.66], [4.945, 4.388, 23.188], [6.696, 5.507, 22.897], [8.446, 4.395, 23.19], [0.991, 8.247, 16.227], [5.476, 1.455, 20.335], [10.439, 3.885, 19.134], [1.447, 8.272, 24.657], [4.946, 9.642, 23.184], [1.414, 9.531, 21.002], [9.524, 8.506, 17.04], [1.447, 5.83, 24.714], [8.801, 10.33, 16.952], [6.69, 2.981, 22.709], [8.061, 1.431, 20.721], [9.082, 1.606, 17.448], [9.109, 7.3, 15.249], [3.126, 1.634, 19.02], [9.338, 7.72, 13.367], [0.03, 2.024, 16.443], [4.466, 4.118, 15.89], [7.571, 2.041, 12.787], [3.65, 6.677, 12.452], [8.262, 2.842, 14.176], [0.838, 5.407, 14.482], [4.491, 6.674, 20.387], [2.919, 6.949, 17.437], [1.428, 6.442, 15.944], [2.722, 8.781, 17.153], [8.044, 2.07, 15.637], [7.392, 4.254, 14.185], [3.03, 6.562, 15.039], [6.702, 10.296, 14.458], [7.745, 8.254, 13.116], [6.32, 0.354, 18.257], [6.48, 8.464, 19.377], [7.874, 5.79, 15.221], [4.99, 5.269, 19.467], [9.848, 6.283, 19.96], [4.93, 1.674, 18.511]]}, "structure_after_r2SCAN": {"cell_angstrom": [10.5, 10.5, 30.0], "elements": "O O Si O Si Si Si O O O O Si O O O O O O O Si O Si O Si O Si Si O O Si O Si O O O O O Si O O Si O Si Si O O Si O O O O Si Si O O O Si O Si O O O O O O O O Si O Si Si O Hf O O Hf O Hf O O Hf O Hf O O O O O Hf Hf O O Hf O O O O Hf O O Hf O O O O O O O Hf Hf O O O O Hf O Hf O Hf Hf O O Hf Hf Hf O O Hf O O Hf O Hf O O O O Hf O Hf O O O O Ti O O V O O O O V O O O Ti Ti O O O O O O O Ti Ti O Ti", "tags": "0111000110110110100101010110110110111100010001011111101100011000100111012211111112222121122112112121121111221221212222211222112122222111221121211111111111111111111111111", "positions_angstrom": [[1.367, 3.552, 9.312], [0.902, 4.559, 11.758], [6.753, 5.057, 9.855], [4.694, 4.37, 12.564], [2.68, 0.043, 7.517], [1.785, 3.06, 7.816], [7.221, 2.867, 6.201], [7.365, 5.062, 19.563], [9.149, 10.153, 11.167], [1.906, 1.447, 7.749], [5.938, 3.289, 18.537], [7.24, 7.559, 18.007], [5.672, 4.278, 8.904], [8.626, 2.857, 18.505], [4.673, 9.179, 16.233], [3.459, 10.0, 8.863], [4.39, 2.162, 13.884], [0.466, 3.497, 6.89], [2.461, 7.602, 8.842], [4.388, 2.545, 15.482], [6.526, 1.433, 5.799], [1.397, 9.854, 13.526], [8.234, 2.994, 7.553], [7.701, 0.001, 10.602], [9.153, 5.465, 6.823], [4.37, 5.531, 11.493], [6.651, 9.277, 13.114], [6.089, 9.77, 7.033], [6.627, 10.046, 11.711], [3.833, 8.222, 12.519], [8.081, 5.749, 9.141], [10.554, 9.404, 11.125], [2.81, 2.74, 11.642], [5.876, 3.805, 6.414], [2.845, 2.443, 15.932], [10.384, 7.92, 11.816], [5.734, 6.024, 10.727], [2.044, 3.927, 10.772], [10.291, 7.312, 8.136], [7.688, 7.738, 7.611], [4.943, 3.433, 7.724], [1.096, 10.293, 11.99], [8.811, 6.591, 7.944], [9.366, 3.856, 6.67], [3.839, 0.305, 6.369], [3.786, 8.724, 10.982], [5.399, 0.698, 6.766], [3.242, 4.984, 10.444], [1.838, 1.688, 20.67], [10.507, 9.101, 14.0], [10.062, 3.343, 13.694], [0.192, 4.776, 13.206], [6.986, 2.513, 11.369], [5.242, 8.067, 8.823], [7.35, 4.024, 10.953], [5.245, 1.457, 16.362], [3.756, 8.474, 9.395], [8.5, 3.417, 5.281], [6.584, 8.789, 8.201], [5.4, 2.189, 11.445], [1.64, 0.593, 14.498], [1.533, 9.385, 7.22], [3.312, 3.668, 7.514], [7.314, 9.8, 9.25], [5.26, 8.49, 13.213], [0.505, 9.265, 9.613], [5.182, 1.82, 7.956], [1.732, 1.281, 15.974], [7.623, 1.561, 10.253], [4.264, 2.816, 12.412], [1.046, 8.33, 8.399], [2.688, 8.881, 13.449], [8.956, 9.584, 23.099], [5.458, 0.52, 24.627], [9.067, 3.969, 20.964], [6.408, 10.169, 16.256], [2.17, 7.064, 20.279], [9.192, 4.962, 18.67], [9.414, 5.869, 13.131], [5.392, 9.506, 21.019], [10.727, 8.094, 20.491], [10.704, 5.452, 22.818], [1.952, 4.333, 23.103], [3.706, 0.196, 22.815], [3.705, 5.443, 22.809], [7.354, 8.476, 16.674], [10.706, 0.201, 22.807], [6.587, 6.416, 15.093], [3.839, 8.24, 20.544], [7.206, 6.919, 24.2], [1.954, 0.518, 24.628], [0.525, 8.899, 18.641], [3.502, 2.979, 20.52], [1.952, 2.96, 24.578], [1.046, 5.687, 17.326], [10.618, 1.078, 18.864], [5.451, 2.962, 24.582], [4.948, 5.942, 16.071], [3.704, 2.918, 22.621], [3.466, 9.272, 18.788], [7.292, 3.031, 20.387], [8.953, 5.772, 24.634], [8.648, 4.928, 16.625], [2.042, 4.248, 21.0], [2.122, 0.117, 17.046], [3.661, 4.53, 19.037], [10.705, 8.175, 22.621], [7.205, 8.173, 22.617], [7.23, 10.148, 20.286], [10.706, 6.922, 24.206], [5.455, 5.77, 24.623], [6.069, 6.408, 17.807], [10.706, 2.925, 22.62], [8.817, 7.057, 18.009], [3.706, 6.917, 24.196], [3.705, 8.169, 22.612], [10.707, 1.668, 24.201], [7.207, 0.2, 22.81], [7.206, 1.666, 24.205], [10.379, 2.442, 20.498], [9.054, 9.267, 20.913], [8.957, 0.518, 24.627], [1.955, 9.583, 23.099], [3.706, 1.666, 24.206], [1.768, 5.398, 19.256], [5.388, 4.007, 20.962], [8.955, 8.214, 24.573], [1.944, 0.242, 19.225], [5.455, 8.211, 24.571], [8.957, 2.96, 24.575], [5.455, 4.328, 23.102], [7.206, 5.448, 22.811], [8.956, 4.335, 23.105], [1.399, 8.172, 16.109], [5.954, 1.424, 20.267], [10.909, 3.831, 19.06], [1.958, 8.212, 24.572], [5.457, 9.582, 23.099], [1.91, 9.486, 20.908], [9.975, 8.478, 16.97], [1.958, 5.771, 24.629], [9.292, 10.289, 16.882], [7.2, 2.921, 22.624], [8.558, 1.39, 20.634], [9.489, 1.563, 17.427], [9.417, 7.268, 15.185], [3.612, 1.583, 18.939], [9.528, 7.708, 13.4], [0.372, 2.051, 16.368], [4.921, 4.013, 15.827], [7.695, 2.01, 12.758], [3.632, 6.653, 12.35], [8.451, 2.745, 14.154], [1.048, 5.437, 14.377], [4.966, 6.66, 20.296], [3.388, 6.939, 17.305], [1.826, 6.356, 15.826], [3.139, 8.743, 17.054], [8.294, 1.93, 15.596], [7.567, 4.143, 14.22], [3.424, 6.305, 14.942], [6.91, 10.219, 14.357], [7.931, 8.196, 13.056], [6.819, 0.345, 18.173], [6.988, 8.438, 19.286], [8.214, 5.7, 15.14], [5.476, 5.238, 19.413], [10.345, 6.242, 19.854], [5.42, 1.638, 18.443]]}, "run_times": ["melt and quench of 2 cells with the learned potential PET-MAD, 64 runs (169 atoms): 1,965 to 6,290 s each on 4 vCPUs (AMD EPYC, Intel Xeon).", "r²SCAN relaxation, 128 runs (169 atoms): 113 to 1,026 s each on 16 vCPUs (AMD EPYC, Intel Xeon).", "HSE06 single point, 4 runs (169 atoms): 698 to 1,092 s each on 16 vCPUs (AMD EPYC, Intel Xeon)."]}